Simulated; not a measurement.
{"formula": "CdTe", "space_group": "Pmmn", "property": "orbital make-up of the electronic states", "method": {"name": "r²SCAN+rVV10, with Löwdin's projections of the states", "program": "our DFT code", "known_error": "In our tests on 61 crystals, our DFT code and VASP agreed within 0.05 eV on a centre and 1 point on a share nine times in ten, but another choice of orbitals often changes a share by 10 to 60% of itself, and typically moves a centre by 0.1 eV, or by 0.3 for an early metal's d and 0.7 for a metal's p."}, "notes": ["Our DFT code projects the states on free atoms' orbitals, made orthogonal by Löwdin's method, and our own script averages over energy, so counts and shares are approximate.", "A shell's centre is the mean energy of the middle 80% of its filled states, over all its element's atoms, and its marks are the means around their 10% and 90% points. Its count includes its share of the bonds, so a formally empty shell has one too.", "In our tests against measurement (in arXiv:1505.05245 and arXiv:2007.11150), r²SCAN put the d states of Zn and Cd 1.6 to 3.2 eV too high.", "Energies are from the valence-band top, and states are counted down to −17 eV. A shell may have gaps between its marks, so its centre is a mean and needn't be a level. Weight in a distant band can pull a mark far out, and the centre too.", "The shares of the highest filled and the lowest empty state are means over any states that are degenerate with them. Those within 0.3 eV can differ, since a flatter band nearby can outweigh that state.", "These states are calculated without spin–orbit coupling, which would split Te 5p.", "The remaining notes are on the crystal's structure and ground state.", "The gap in r²SCAN+rVV10 is typically 20 to 30% too narrow, by our tests.", "With spin–orbit coupling a gap in r²SCAN+rVV10 is usually too narrow, so it needn't be nearer the real one than the gap without."], "caution": "Some of these results are doubtful; see the notes after them.", "structure": {"origin_choice": 2, "cell": {"a": 4.587, "b": 14.153, "c": 6.341}, "sites": [["Cd", "2a", 0.25, 0.25, 0.0302], ["Cd", "4e", 0.25, 0.6026, 0.5194], ["Te", "2b", 0.25, 0.75, 0.2276], ["Te", "4e", 0.25, 0.0717, 0.2343]], "relaxed_in": "r²SCAN+rVV10", "starting_structure": "a calculated one from the Alexandria database"}, "values": {"filled_shells": {"Cd 4d": {"electrons_per_atom": 10.0, "centre_eV": -8.46, "lower_mark_eV": -8.7, "upper_mark_eV": -8.1}, "Te 5s": {"electrons_per_atom": 1.9, "centre_eV": -10.73, "lower_mark_eV": -11.3, "upper_mark_eV": -7.0}, "Te 5p": {"electrons_per_atom": 5.0, "centre_eV": -1.99, "lower_mark_eV": -4.4, "upper_mark_eV": -0.6}}, "shares_within_0.3_eV_of_the_valence_band_top_percent": {"Te 5p": 93, "Cd 4d": 3, "the rest": 4}, "shares_within_0.3_eV_of_the_conduction_band_bottom_percent": {"Te 5p": 27, "Te 5s": 13, "Cd 4d": 1, "the rest": 60}, "shares_of_the_highest_filled_state_percent": {"Te 5p": 94, "Cd 4d": 4, "the rest": 2}, "shares_of_the_lowest_empty_state_percent": {"Te 5s": 22, "Te 5p": 19, "the rest": 59}}, "ground_state": {"method": "r²SCAN+rVV10", "program": "our DFT code", "energy_above_hull_meV_per_atom": 87, "magnetic_order": "none"}, "notes_on_the_results": {"notes": ["The rest of the states lies in shells that aren't named, such as most elements' outer s, or in no orbital, as between the atoms. At the conduction-band bottom it is so large that the named shells are a poor description. Most metals' empty p shells aren't projected on, so their neighbours' counts and shares take in part of that weight.", "The remaining notes are on the crystal's structure and ground state.", "The crystal's relaxation moved far from the starting structure.", "The crystal lies 87 meV per atom above another structure of this formula, a measured one (COD 9008840) in space group F-43m."]}, "run_times": {"this_property": ["Our DFT code, r²SCAN+rVV10 single point with density of states (12 atoms, 72 k-points, 432-point k-mesh for the density of states): 37 s on 16 vCPUs (AMD EPYC)."]}}